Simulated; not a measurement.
{"material": "Ca on Ga₂AsSb(001)", "family": "semiconductors under one contact", "design": {"semiconductor": "Ga2AsSb", "face": "(001)", "contact": "Ca"}, "name": "Ca on Ga₂AsSb(001)", "semiconductor": "Ga2AsSb", "semiconductor_face": "(001)", "contact": "Ca", "contact_structure": "fcc", "contact_space_group": "Fm-3m", "spin": "none, so any magnetic order is left out", "terminating_element": null, "segregated_element": null, "method": "Periodic cells of alternating semiconductor and contact, each with two interfaces and its own orientation of the contact, which takes the strain. The learned potential PET-MAD chose each cell's endings and arrangement. Our DFT code then relaxed all but the semiconductor's middle in r²SCAN (PAW, 480 eV). A barrier joins r²SCAN's Fermi level to the bulk's HSE06 band edges through the electrostatic potential in that middle, with spin–orbit coupling in the valence edge. It and the interface energy are means of the cell's two interfaces. The interface energy is against the bulk semiconductor and the strained contact, whose strain energy is the learned potential's, at the chemical potentials given, which are in the middle of any range that is left free, and against the pure element for any added atoms. That with no reservoir has each cell at the potentials that favour it least, of those that the two crystals allow with the difference between the two mixed elements held as given. A relaxation has settled once its forces are under 0.12 eV/Å and the next step promises under 0.03 eV, or once they are under 0.35 eV/Å and two steps have gained under 0.03 eV.", "check_against_measurements": {"summary": "The calculated electron barriers were compared with 84 published values, for cleanly laid metals and a few silicides on 16 semiconductors, and their difference between two semiconductors under one contact was 0.42 eV off (root mean square), or 0.38 eV without two partly finished cases. Diamond, SiC, GaN and ZnO were then set aside, as their barriers had been 0.6 to 1.2 eV off in separate checks of changing the contact, and on the other eleven it was 0.30 eV off, against 0.58 eV for predicting none, with barriers that were 0.16 eV too low on average, and nearly 0.4 eV on ZnS, ZnTe and CdTe. The difference between two contacts on one III–V crystal was worse than predicting none, and so was that between two nitrides or other such compounds on Si or Ge. On Ge, counting a later comparison, six of the seven contacts that were calculated under 0.35 eV measure 0.49 to 0.60. The ordered alloys, InAs, GaSb, AlSb, AlP, BP, BAs, BeTe, CdSe, the polar faces of CdS, compound contacts on any of these but Si and Ge, hole barriers, interface energies and the effect of changing the face are unchecked.", "properties": {"electron barrier": {"bar": "missed, with an error in a change of 0.42 eV, against a bar of 0.40 and 1.50 for predicting no change, once two partly finished cases are counted", "least_change_taken_as_resolved": "0.45 eV"}}, "failed": {"a barrier's change between two contacts on one III–V crystal": "an error in a change of 0.22 eV, against a bar of 0.40 and 0.17 for predicting no change", "a barrier's change between two nitrides or other such compounds on Si or Ge": "an error in a change of 0.36 eV, against a bar of 0.40 and 0.26 for predicting no change"}}, "notes": ["arsenic's chemical potential is against its layers as r²SCAN relaxed them, which lie much further apart than in grey arsenic", "every interface is clean and at 0 K; the search lets the outer 3 to 4 Å of each crystal mix, which for a reactive metal can take up most or all of the contact, as that may be only 11 Å thick", "the search is short and can miss the lowest arrangement, and the barriers have no image lowering or band bending", "the k-mesh is shifted to leave out the zone's centre, so states at a band's very edge aren't sampled; a negative barrier means that the Fermi level lies in the band, and its size is rough", "VASP supplied the band edges' small steps from the k-mesh to the true extrema, and the spin–orbit shift", "the two mixed elements' chemical potentials differ as the energies of formation of GaAs and GaSb do, or as nearly as the contact allows", "Ga₂AsSb is an ordered crystal, which stands for the alloy with equal parts", "a parent compound's calculated gap is 0.2 to 0.4 eV too narrow, so this crystal's is probably narrower than the real alloy's"], "caution": "Some of these results are doubtful; see the notes after them.", "electron_barrier_eV": -0.1, "hole_barrier_eV": 0.51, "hse06_band_gap_eV": 0.41, "interface_energy_J_per_m2": -3.67, "interface_energy_with_no_reservoir_J_per_m2": -3.51, "values_are": "means over the cells", "cells_without_a_result": 0, "barrier_standard_error_eV": 0.15, "barrier_standard_error_is": "from the difference between a cell's two interfaces", "chemical_potentials_against_the_elements_eV": {"Ga": -0.2, "As": -0.63, "Sb": -0.2, "Ca": 0.0}, "cells": [{"contact_face": "(100)", "contact_strains_percent": [-5.1, -5.1], "area_angstrom2": 69.7, "formula": "As21Ca23Ga32Sb19", "electron_barrier_eV": -0.18, "hole_barrier_eV": 0.6, "interface_energy_J_per_m2": -3.65, "rough_electron_barriers_at_the_semiconductors_upper_and_lower_faces_from_the_field_in_its_middle_eV": [-0.46, 0.09], "k_mesh": [4, 4, 1], "largest_force_eV_per_angstrom": 0.053, "relaxation_settled": true, "thickest_mixed_layer_angstrom": 8.0, "contact_atoms": 23, "contact_atoms_over_3.6_angstrom_from_the_semiconductors": 0, "structure_from_the_learned_potential": {"lattice_angstrom": [[8.351, 0.0, 0.0], [0.0, 8.351, 0.0], [2.698, -4.654, 36.742]], "species": ["As", "As", "As", "As", "Ca", "Ca", "Ca", "Ca", "Ca", "Sb", "Sb", "Sb", "Ca", "Ca", "Ga", "Ga", "Ca", "Ga", "Ca", "Sb", "Sb", "Sb", "Ga", "Ga", "Ga", "Ga", "Ga", "As", "As", "As", "As", "Ga", "Ga", "Ga", "Ga", "Sb", "Sb", "Sb", "Sb", "Ga", "Ga", "Ga", "Ga", "As", "As", "As", "As", "Ga", "Ga", "Ga", "Ga", "Sb", "Sb", "Sb", "Sb", "Ga", "Ga", "Ga", "Ga", "As", "As", "As", "As", "Ga", "Ga", "Ga", "Ga", "Sb", "Sb", "Sb", "Sb", "Ga", "Ga", "Ga", "Ga", "Ca", "Ca", "Ca", "Ca", "Sb", "As", "Ca", "Ca", "As", "As", "Ca", "Ca", "Ca", "As", "Ca", "Ca", "Ca", "Ca", "Ca", "As"], "cartesian_positions_angstrom": [[0.374, 4.62, -20.976], [3.762, 5.685, -17.92], [-1.356, 8.061, -18.565], [2.644, 1.465, -16.994], [1.702, 4.279, -16.271], [4.873, 2.845, -15.828], [3.328, 7.405, -15.561], [-0.189, 1.259, -16.47], [6.507, 6.103, -16.618], [7.517, 3.926, -14.594], [5.855, 0.068, -14.12], [3.146, 4.765, -13.625], [2.734, 1.679, -12.994], [0.314, 6.732, -13.224], [-0.298, 1.48, -13.3], [3.896, 7.147, -12.358], [5.853, 4.076, -11.947], [2.21, 8.324, -10.482], [2.129, 4.489, -10.601], [7.648, 6.237, -10.263], [4.343, 1.969, -10.264], [8.285, 2.035, -10.526], [4.774, 6.327, -10.107], [4.357, 4.202, -8.734], [8.218, 8.368, -8.735], [8.172, 4.121, -8.678], [4.352, 8.22, -8.635], [6.297, 8.399, -7.168], [6.246, 4.137, -7.178], [2.084, -0.01, -7.403], [2.086, 4.195, -7.417], [6.276, 6.282, -5.871], [6.265, 2.084, -5.829], [2.073, 6.266, -5.962], [2.084, 2.092, -5.98], [8.351, 6.264, -4.326], [0.0, 2.088, -4.326], [4.176, 6.264, -4.326], [4.176, 2.088, -4.326], [0.0, 0.0, -2.748], [0.0, 4.176, -2.748], [4.176, 0.0, -2.748], [4.176, 4.176, -2.748], [6.264, 8.351, -1.374], [6.264, 4.176, -1.374], [2.088, 0.0, -1.374], [2.088, 4.176, -1.374], [6.264, 6.264, 0.0], [6.264, 2.088, 0.0], [2.088, 6.264, 0.0], [2.088, 2.088, 0.0], [8.351, 6.264, 1.579], [0.0, 2.088, 1.579], [4.176, 6.264, 1.579], [4.176, 2.088, 1.579], [0.0, 0.0, 3.158], [0.0, 4.176, 3.158], [4.176, 0.0, 3.158], [4.176, 4.176, 3.158], [6.264, 8.351, 4.531], [6.264, 4.176, 4.531], [2.088, 0.0, 4.531], [2.088, 4.176, 4.531], [6.207, 6.26, 5.813], [6.244, 2.094, 5.899], [2.115, 6.261, 5.939], [2.125, 2.092, 5.905], [4.307, 6.143, 7.615], [8.204, 6.278, 7.476], [4.23, 2.131, 7.638], [8.328, 2.054, 7.524], [5.158, -0.001, 8.928], [7.528, 4.113, 8.987], [4.803, 4.084, 9.497], [7.937, 0.03, 9.24], [1.981, 6.384, 9.632], [2.086, 2.076, 10.047], [6.489, 6.275, 10.655], [6.538, 1.922, 11.085], [3.785, 8.048, 11.622], [0.549, 4.402, 11.315], [0.937, 7.717, 13.494], [3.372, 4.834, 12.426], [7.17, 9.602, 13.868], [4.508, 4.432, 15.185], [7.387, 4.076, 13.914], [4.338, 1.853, 14.058], [5.504, 7.131, 14.231], [-0.541, 6.268, 15.718], [3.856, 2.226, 17.652], [0.211, 0.68, 16.68], [5.309, 6.978, 17.439], [2.094, 5.535, 16.477], [-1.352, 3.942, 17.592], [2.473, -0.49, 18.283]]}, "structure_relaxed_in_r2scan": {"lattice_angstrom": [[8.351, 0.0, 0.0], [0.0, 8.351, 0.0], [2.654, -4.699, 36.743]], "species": ["As", "As", "As", "As", "Ca", "Ca", "Ca", "Ca", "Ca", "Sb", "Sb", "Sb", "Ca", "Ca", "Ga", "Ga", "Ca", "Ga", "Ca", "Sb", "Sb", "Sb", "Ga", "Ga", "Ga", "Ga", "Ga", "As", "As", "As", "As", "Ga", "Ga", "Ga", "Ga", "Sb", "Sb", "Sb", "Sb", "Ga", "Ga", "Ga", "Ga", "As", "As", "As", "As", "Ga", "Ga", "Ga", "Ga", "Sb", "Sb", "Sb", "Sb", "Ga", "Ga", "Ga", "Ga", "As", "As", "As", "As", "Ga", "Ga", "Ga", "Ga", "Sb", "Sb", "Sb", "Sb", "Ga", "Ga", "Ga", "Ga", "Ca", "Ca", "Ca", "Ca", "Sb", "As", "Ca", "Ca", "As", "As", "Ca", "Ca", "Ca", "As", "Ca", "Ca", "Ca", "Ca", "Ca", "As"], "cartesian_positions_angstrom": [[0.406, 4.591, -20.968], [3.79, 5.682, -17.935], [-1.346, 8.036, -18.594], [2.68, 1.504, -16.959], [1.718, 4.294, -16.298], [4.912, 2.832, -15.815], [3.314, 7.411, -15.598], [-0.131, 1.175, -16.466], [6.528, 6.093, -16.637], [7.56, 3.866, -14.601], [5.9, 0.023, -14.203], [3.187, 4.76, -13.65], [2.707, 1.698, -13.025], [0.343, 6.684, -13.293], [-0.3, 1.433, -13.279], [4.025, 7.102, -12.478], [5.878, 3.994, -11.96], [2.405, 8.139, -10.628], [2.128, 4.573, -10.622], [7.613, 6.25, -10.282], [4.295, 1.958, -10.277], [8.411, 2.094, -10.552], [4.793, 6.318, -10.126], [4.313, 4.197, -8.734], [8.259, 8.4, -8.799], [8.147, 4.123, -8.691], [4.314, 8.222, -8.609], [6.318, 8.399, -7.197], [6.224, 4.135, -7.179], [2.072, -0.005, -7.376], [2.062, 4.215, -7.396], [6.276, 6.288, -5.891], [6.266, 2.075, -5.84], [2.068, 6.28, -5.959], [2.077, 2.092, -5.984], [8.351, 6.264, -4.326], [0.0, 2.088, -4.326], [4.176, 6.264, -4.326], [4.176, 2.088, -4.326], [0.0, 0.0, -2.748], [0.0, 4.176, -2.748], [4.176, 0.0, -2.748], [4.176, 4.176, -2.748], [6.264, 8.351, -1.374], [6.264, 4.176, -1.374], [2.088, 0.0, -1.374], [2.088, 4.176, -1.374], [6.264, 6.264, 0.0], [6.264, 2.088, 0.0], [2.088, 6.264, 0.0], [2.088, 2.088, 0.0], [8.351, 6.264, 1.579], [0.0, 2.088, 1.579], [4.176, 6.264, 1.579], [4.176, 2.088, 1.579], [0.0, 0.0, 3.158], [0.0, 4.176, 3.158], [4.176, 0.0, 3.158], [4.176, 4.176, 3.158], [6.264, 8.351, 4.531], [6.264, 4.176, 4.531], [2.088, 0.0, 4.531], [2.088, 4.176, 4.531], [6.225, 6.265, 5.818], [6.252, 2.094, 5.931], [2.131, 6.273, 5.948], [2.142, 2.088, 5.938], [4.302, 6.19, 7.554], [8.236, 6.282, 7.472], [4.226, 2.189, 7.648], [8.345, 2.057, 7.548], [5.089, 0.022, 8.979], [7.552, 4.135, 9.023], [4.683, 4.159, 9.539], [7.916, 0.006, 9.227], [2.048, 6.295, 9.662], [2.163, 2.105, 10.172], [6.501, 6.244, 10.814], [6.511, 1.968, 11.139], [3.77, 8.003, 11.646], [0.596, 4.394, 11.336], [0.941, 7.597, 13.489], [3.532, 4.74, 12.474], [7.186, 9.512, 13.856], [4.563, 4.337, 15.375], [7.364, 4.036, 13.905], [4.377, 1.832, 14.079], [5.509, 7.033, 14.222], [-0.536, 6.223, 15.725], [3.834, 2.181, 17.641], [0.18, 0.658, 16.635], [5.302, 6.914, 17.441], [2.086, 5.454, 16.467], [-1.389, 3.909, 17.598], [2.463, -0.541, 18.216]]}}, {"contact_face": "(100)", "contact_strains_percent": [6.1, 6.1], "area_angstrom2": 87.2, "formula": "As26Ca29Ga45Sb27", "electron_barrier_eV": -0.01, "hole_barrier_eV": 0.42, "interface_energy_J_per_m2": -3.69, "rough_electron_barriers_at_the_semiconductors_upper_and_lower_faces_from_the_field_in_its_middle_eV": [0.12, -0.15], "k_mesh": [4, 4, 1], "largest_force_eV_per_angstrom": 0.092, "relaxation_settled": true, "thickest_mixed_layer_angstrom": 8.9, "contact_atoms": 29, "contact_atoms_over_3.6_angstrom_from_the_semiconductors": 0, "structure_from_the_learned_potential": {"lattice_angstrom": [[4.176, 8.351, 0.0], [-8.351, 4.176, 0.0], [4.442, -2.156, 40.365]], "species": ["As", "As", "Ca", "As", "Ca", "Ca", "Ca", "As", "Ca", "Sb", "Sb", "As", "Ca", "Ca", "Ca", "Ca", "Ca", "Ga", "Ga", "Ga", "Ga", "Ga", "Sb", "Sb", "Sb", "Sb", "Sb", "Ga", "Ga", "Ga", "Ga", "Ga", "As", "As", "As", "As", "As", "Ga", "Ga", "Ga", "Ga", "Ga", "Sb", "Sb", "Sb", "Sb", "Sb", "Ga", "Ga", "Ga", "Ga", "Ga", "As", "As", "As", "As", "As", "Ga", "Ga", "Ga", "Ga", "Ga", "Sb", "Sb", "Sb", "Sb", "Sb", "Ga", "Ga", "Ga", "Ga", "Ga", "As", "As", "As", "As", "As", "Ga", "Ga", "Ga", "Ga", "Ga", "Sb", "Sb", "Sb", "Sb", "Sb", "Ga", "Ga", "Ga", "Ga", "Ga", "Ga", "Ga", "As", "As", "As", "Ca", "Ca", "Ca", "Ca", "Ga", "Ga", "As", "As", "Ga", "Ca", "As", "Ca", "Ca", "Ca", "Ca", "Sb", "Sb", "Sb", "Ca", "Ca", "Ca", "Ca", "Ca", "Sb", "Sb", "Ca", "Ca", "Ca", "Ca", "Ca"], "cartesian_positions_angstrom": [[0.214, 1.716, -19.694], [-5.459, 2.525, -19.094], [-0.045, 2.228, -16.846], [0.185, 5.043, -17.032], [-5.13, 8.596, -16.481], [1.056, 7.587, -16.151], [-5.157, 2.567, -16.241], [-2.076, 8.362, -15.68], [-2.289, 5.509, -15.591], [-2.215, 2.139, -14.504], [-5.558, 5.563, -15.64], [2.327, 6.124, -14.016], [4.398, 8.363, -13.69], [0.273, 4.121, -13.122], [-0.419, 8.518, -13.104], [-4.018, 8.379, -12.993], [-4.109, 4.153, -12.859], [-2.044, 6.199, -12.144], [-2.164, 10.875, -11.982], [-6.298, 5.908, -11.937], [-2.059, 1.296, -11.724], [2.165, 7.036, -11.711], [0.008, 2.074, -10.251], [-4.101, 6.228, -10.332], [-0.04, 6.274, -10.381], [-4.128, 10.501, -10.223], [-0.047, 10.446, -10.298], [-0.004, 4.202, -8.674], [-4.173, 8.328, -8.682], [0.013, 0.026, -8.586], [-4.121, 4.196, -8.639], [-0.055, 8.32, -8.678], [-6.228, 4.186, -7.277], [2.088, 4.175, -7.314], [2.054, 8.353, -7.296], [-2.059, 4.184, -7.269], [-2.106, 8.351, -7.286], [-2.086, 10.446, -5.902], [-6.261, 6.273, -5.902], [2.086, 6.267, -5.911], [-2.09, 2.081, -5.901], [-2.088, 6.273, -5.895], [-4.176, 2.088, -4.326], [-4.176, 6.264, -4.326], [-4.176, 10.439, -4.326], [0.0, 2.088, -4.326], [0.0, 6.264, -4.326], [-4.176, 4.176, -2.748], [-4.176, 8.351, -2.748], [0.0, 0.0, -2.748], [0.0, 4.176, -2.748], [0.0, 8.351, -2.748], [-6.264, 4.176, -1.374], [2.088, 4.176, -1.374], [2.088, 8.351, -1.374], [-2.088, 4.176, -1.374], [-2.088, 8.351, -1.374], [-2.088, 10.439, 0.0], [-6.264, 6.264, 0.0], [2.088, 6.264, 0.0], [-2.088, 2.088, 0.0], [-2.088, 6.264, 0.0], [-4.176, 2.088, 1.579], [-4.176, 6.264, 1.579], [-4.176, 10.439, 1.579], [0.0, 2.088, 1.579], [0.0, 6.264, 1.579], [-4.176, 4.176, 3.158], [-4.176, 8.351, 3.158], [0.0, 0.0, 3.158], [0.0, 4.176, 3.158], [0.0, 8.351, 3.158], [-6.264, 4.176, 4.531], [2.088, 4.176, 4.531], [2.088, 8.351, 4.531], [-2.088, 4.176, 4.531], [-2.088, 8.351, 4.531], [-2.042, 10.446, 5.87], [-6.267, 6.261, 5.93], [2.106, 6.266, 5.934], [-2.096, 2.078, 5.937], [-2.137, 6.264, 5.875], [-0.074, 6.219, 7.444], [-4.08, 10.442, 7.46], [-4.18, 6.308, 7.525], [0.002, 2.123, 7.551], [-0.017, 10.364, 7.537], [-4.322, 12.509, 9.079], [-4.239, 8.394, 9.13], [-0.074, 8.213, 9.123], [-4.063, 4.183, 9.041], [-0.026, 4.234, 9.172], [2.042, 4.939, 10.324], [1.946, 7.637, 10.439], [-6.111, 4.294, 10.56], [-2.168, 8.243, 10.558], [-2.12, 3.959, 10.585], [0.087, 2.047, 11.507], [-0.082, 10.179, 11.478], [-3.925, 10.585, 11.514], [0.761, 6.057, 13.062], [-2.168, 6.069, 11.847], [-4.705, 5.942, 12.15], [-5.819, 8.085, 12.607], [2.118, 8.629, 12.766], [-6.258, 4.37, 13.216], [-3.03, 8.05, 13.746], [-1.629, 10.516, 14.324], [-3.148, 4.322, 14.196], [1.877, 2.709, 15.173], [0.622, 8.982, 15.24], [3.998, 8.134, 14.941], [-1.381, 2.676, 16.304], [2.063, 6.035, 16.229], [-3.546, 6.757, 16.635], [-0.773, 5.68, 17.341], [-3.078, 9.824, 17.167], [2.685, 8.336, 18.439], [-3.945, 3.762, 17.817], [2.071, 3.599, 18.454], [-2.706, 12.956, 17.623], [0.043, 6.066, 20.373], [0.204, 9.23, 21.057], [-2.423, 12.366, 20.621], [-0.929, 3.245, 21.37], [-3.089, 6.651, 20.569], [2.798, 5.837, 21.763]]}, "structure_relaxed_in_r2scan": {"lattice_angstrom": [[4.176, 8.351, 0.0], [-8.351, 4.176, 0.0], [4.264, -2.104, 40.298]], "species": ["As", "As", "Ca", "As", "Ca", "Ca", "Ca", "As", "Ca", "Sb", "Sb", "As", "Ca", "Ca", "Ca", "Ca", "Ca", "Ga", "Ga", "Ga", "Ga", "Ga", "Sb", "Sb", "Sb", "Sb", "Sb", "Ga", "Ga", "Ga", "Ga", "Ga", "As", "As", "As", "As", "As", "Ga", "Ga", "Ga", "Ga", "Ga", "Sb", "Sb", "Sb", "Sb", "Sb", "Ga", "Ga", "Ga", "Ga", "Ga", "As", "As", "As", "As", "As", "Ga", "Ga", "Ga", "Ga", "Ga", "Sb", "Sb", "Sb", "Sb", "Sb", "Ga", "Ga", "Ga", "Ga", "Ga", "As", "As", "As", "As", "As", "Ga", "Ga", "Ga", "Ga", "Ga", "Sb", "Sb", "Sb", "Sb", "Sb", "Ga", "Ga", "Ga", "Ga", "Ga", "Ga", "Ga", "As", "As", "As", "Ca", "Ca", "Ca", "Ca", "Ga", "Ga", "As", "As", "Ga", "Ca", "As", "Ca", "Ca", "Ca", "Ca", "Sb", "Sb", "Sb", "Ca", "Ca", "Ca", "Ca", "Ca", "Sb", "Sb", "Ca", "Ca", "Ca", "Ca", "Ca"], "cartesian_positions_angstrom": [[0.388, 1.727, -19.682], [-5.206, 2.499, -19.034], [-0.019, 2.397, -16.895], [-0.187, 5.26, -17.492], [-4.956, 8.662, -16.506], [1.16, 7.558, -16.218], [-4.974, 2.611, -16.21], [-2.075, 8.497, -15.614], [-2.198, 5.642, -15.418], [-2.14, 2.126, -14.44], [-5.473, 5.639, -15.62], [2.187, 6.017, -14.0], [4.422, 8.258, -13.928], [0.215, 4.014, -12.841], [-0.42, 8.542, -13.092], [-4.024, 8.372, -13.016], [-4.06, 4.133, -12.831], [-2.053, 6.232, -12.117], [-2.196, 10.953, -11.937], [-6.389, 5.767, -11.935], [-2.051, 1.296, -11.67], [2.133, 7.024, -11.708], [0.014, 2.036, -10.177], [-4.172, 6.221, -10.369], [-0.07, 6.278, -10.344], [-4.148, 10.5, -10.224], [-0.083, 10.434, -10.286], [0.002, 4.203, -8.666], [-4.206, 8.315, -8.717], [-0.019, -0.01, -8.543], [-4.116, 4.202, -8.672], [-0.076, 8.321, -8.66], [-6.231, 4.171, -7.282], [2.091, 4.162, -7.302], [2.027, 8.344, -7.265], [-2.062, 4.185, -7.272], [-2.138, 8.346, -7.292], [-2.089, 10.44, -5.904], [-6.258, 6.255, -5.904], [2.082, 6.253, -5.904], [-2.09, 2.087, -5.898], [-2.091, 6.267, -5.898], [-4.176, 2.088, -4.326], [-4.176, 6.264, -4.326], [-4.176, 10.439, -4.326], [0.0, 2.088, -4.326], [0.0, 6.264, -4.326], [-4.176, 4.176, -2.748], [-4.176, 8.351, -2.748], [0.0, 0.0, -2.748], [0.0, 4.176, -2.748], [0.0, 8.351, -2.748], [-6.264, 4.176, -1.374], [2.088, 4.176, -1.374], [2.088, 8.351, -1.374], [-2.088, 4.176, -1.374], [-2.088, 8.351, -1.374], [-2.088, 10.439, 0.0], [-6.264, 6.264, 0.0], [2.088, 6.264, 0.0], [-2.088, 2.088, 0.0], [-2.088, 6.264, 0.0], [-4.176, 2.088, 1.579], [-4.176, 6.264, 1.579], [-4.176, 10.439, 1.579], [0.0, 2.088, 1.579], [0.0, 6.264, 1.579], [-4.176, 4.176, 3.158], [-4.176, 8.351, 3.158], [0.0, 0.0, 3.158], [0.0, 4.176, 3.158], [0.0, 8.351, 3.158], [-6.264, 4.176, 4.531], [2.088, 4.176, 4.531], [2.088, 8.351, 4.531], [-2.088, 4.176, 4.531], [-2.088, 8.351, 4.531], [-2.049, 10.45, 5.871], [-6.275, 6.254, 5.934], [2.092, 6.266, 5.932], [-2.091, 2.08, 5.945], [-2.136, 6.265, 5.877], [-0.072, 6.222, 7.436], [-4.093, 10.437, 7.44], [-4.182, 6.306, 7.517], [-0.002, 2.112, 7.555], [-0.023, 10.378, 7.526], [-4.312, 12.495, 9.066], [-4.243, 8.393, 9.111], [-0.057, 8.222, 9.097], [-4.068, 4.183, 9.034], [-0.019, 4.233, 9.155], [2.054, 4.932, 10.324], [1.958, 7.641, 10.436], [-6.111, 4.311, 10.561], [-2.162, 8.264, 10.53], [-2.119, 3.942, 10.553], [0.074, 2.051, 11.512], [-0.104, 10.192, 11.461], [-3.884, 10.586, 11.516], [0.807, 6.063, 13.064], [-2.13, 6.07, 11.796], [-4.659, 5.951, 12.078], [-5.816, 8.073, 12.608], [2.087, 8.648, 12.767], [-6.234, 4.426, 13.218], [-3.024, 8.02, 13.742], [-1.695, 10.518, 14.298], [-3.139, 4.295, 14.129], [1.873, 2.735, 15.179], [0.575, 8.988, 15.236], [3.984, 8.168, 14.938], [-1.429, 2.653, 16.269], [2.04, 6.037, 16.224], [-3.52, 6.81, 16.674], [-0.771, 5.611, 17.311], [-3.043, 9.889, 17.14], [2.636, 8.322, 18.471], [-3.974, 3.783, 17.775], [2.141, 3.686, 18.498], [-2.722, 13.046, 17.618], [0.162, 6.036, 20.313], [0.292, 9.308, 21.226], [-2.428, 12.126, 20.541], [-0.965, 3.286, 21.387], [-2.951, 6.703, 20.35], [2.826, 5.824, 21.83]]}}], "notes_on_the_results": {"notes": ["in cells 1 and 2 the two interfaces together are rich in the semiconductor's anions, as the search could choose among a face's endings and add atoms; a real contact with fewer to draw on could have another barrier", "in cells 1 and 2 none of the contact's atoms is clear of the semiconductor's, so the Fermi level is the reacted layer's, which needn't be a metal", "in cell 1 part of the thin contact has sheared or left its crystal's sites, and the interface energy includes what that gained", "at electron barriers under 0.19 eV the Fermi level is inside r²SCAN's own conduction band, whose electrons may hold the barrier up", "in all of its cells the two crystals have mixed, so the interface isn't abrupt: the barrier there is that of the mixed layer found, and not of the contact's own crystal and face, and the interface energy includes the heat of that reaction, as far as this thin cell and short search let it go", "the search could add or remove atoms at the chemical potentials given, as if from a reservoir, and the interface energy includes what that gained; had the two crystals been their only source, with pure elements left over or the alloy's proportions shifted, the same cells would give −3.51 J/m², or less if those elements reacted in turn", "in cell 2 the thin contact has sheared, changed its structure or lost its order, as most atoms in its middle have left its crystal's sites, and the interface energy includes what that gained", "along (001) this ordered alloy is a stack of pure planes, and the search tried only three of each face's four endings, so which parent compound's layer meets the contact, and a surplus of up to a plane, may come from that limit or from only a slight preference"]}, "run_times": ["structure search with the learned potential PET-MAD, 6 runs (89 to 153 atoms): 403 to 697 s each on 16 vCPUs (AMD EPYC).", "r²SCAN relaxation in our DFT code, 2 runs (95 to 127 atoms): 198 to 326 s each on 16 vCPUs (Intel Xeon).", "r²SCAN single point in our DFT code (95 atoms): 1,076 s on 16 vCPUs (Intel Xeon).", "r²SCAN single point in our DFT code (127 atoms): 209 s on 60 vCPUs (Intel Xeon)."]}